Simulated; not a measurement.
{"formula": "TmPtSn", "space_group": "P-62m", "property": "electric field gradients and quadrupole couplings", "method": {"name": "r²SCAN", "program": "our DFT code", "known_error": "These runs use's own PAW data, which differ from the ground state's."}, "notes": ["The gradients are for atoms at rest. Vzz is the tensor's principal value of largest size. A site's number counts its element's sites in the structure's order.", "Spin–orbit coupling is left out, which can move the gradients at and beside Pt and Sn. In our tests it moved some heavy elements' by next to nothing, and Bi's in Bi₂Se₃ by over half.", "In our tests on five metals of lanthanides with 4f in the core, each relaxed in both codes, our DFT code's and VASP's gradients at atoms other than the lanthanide and Pt differed by up to a quarter, and small ones and their asymmetries by more.", "The remaining notes are on the crystal's structure and ground state.", "Tm is calculated as trivalent, with its 4f electrons held in the core, so their moment and levels are left out. Its PAW file is pslibrary's, regenerated with an added f projector that was set by agreement with VASP.", "The ground state's values with spin–orbit coupling are our DFT code's without it, plus the changes that VASP finds in r²SCAN, since our DFT code can't add it with our PAW files that hold 4f electrons in the core."], "caution": "Some of these results are doubtful; see the notes after them.", "values": {"sites": {"Tm": {"Vzz_1e21_V_per_m2": null}, "Pt1": {"Vzz_1e21_V_per_m2": 3.88, "asymmetry": 0.0, "Vzz_axis": "along c"}, "Pt2": {"Vzz_1e21_V_per_m2": 27.5, "asymmetry": 0.0, "Vzz_axis": "along c"}, "Sn": {"Vzz_1e21_V_per_m2": 7.5, "asymmetry": 0.7}}}, "structure": {"cell": {"a": 7.425, "c": 3.953}, "sites": [["Tm", "3f", 0.4036, 0, 0], ["Pt", "1a", 0, 0, 0], ["Pt", "2d", "1/3", "2/3", 0.5], ["Sn", "3g", 0.7391, 0, 0.5]], "relaxed_in": "r²SCAN", "starting_structure": "a calculated one from the Materials Project"}, "ground_state": {"method": "r²SCAN", "program": "our DFT code", "energy_above_hull_meV_per_atom": 0, "magnetic_order_without_4f_moments": "none"}, "notes_on_the_results": {"notes": ["In 10²¹ V/m², Vzz comes out as +7.94 (asymmetry 0.91) at Tm. That isn't given as a value, since the 4f electrons are frozen as a round shell, which leaves out their own gradient.", "By Löwdin's projections in our DFT code, Pt1's d orbitals hold 8.96 electrons, and dxy + dx²−y² − (dxz + dyz)/2 − dz² is +0.07, with z along the axis of Vzz; Pt2's d orbitals hold 9.03 electrons, and dxy + dx²−y² − (dxz + dyz)/2 − dz² is −0.01, with z along the axis of Vzz. These counts move charge from anions to cations, so they compare only between sites with like neighbours, and to about 0.03 electron. A positive imbalance makes Vzz more positive, but uneven p orbitals, which aren't counted, often outweigh it.", "The gradient at Pt1 and Pt2 is what is left of large parts that cancel.", "At Sn, a coarser mesh of k-points may change the gradient by up to a quarter, or by 0.04 × 10²¹ V/m² where it is small.", "We haven't compared a gradient at Pt1 and Pt2 with measurement, so the known error doesn't cover it.", "Where the asymmetry is near 1, Vzz's sign and axis say little.", "The remaining notes are on the crystal's structure and ground state.", "Learned potentials relaxed some other structures of this formula and put them higher, and DFT didn't calculate them, so one may still be lower."]}, "run_times": {"this_property": ["Our DFT code, r²SCAN single point with electric field gradients (9 atoms, 2,541 k-points): 2.6 min on 4 vCPUs (Intel Xeon).", "Our DFT code, r²SCAN single point with electric field gradients on a coarser k-mesh as a check (9 atoms, 1,296 k-points): 2.5 min on 4 vCPUs (Intel Xeon).", "Our DFT code, r²SCAN single point (9 atoms, 637 k-points): 55 s on 4 vCPUs (AMD EPYC).", "Together these used 24 vCPU-minutes."]}}